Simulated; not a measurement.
{"formula": "EuGeN2", "space_group": "I-42d", "property": "relaxed structure and formation energy", "method": {"name": "r²SCAN", "program": "dft", "known_error": "On compounds other than oxides and halides in our tests, it missed measured formation enthalpies by 0.06 eV per atom and volumes by 1.6% on average. Its competing phases and elements may have used any of our builds. Put on one zero, their energies agreed within 0.13 meV per atom in nine of ten, but about one magnetic run in fifty ended in another state."}, "notes": ["A learned potential took the relaxation's first steps, and DFT finished it. No distortion of lower symmetry was looked for, except any that an order of spins or orbitals brings, so the crystal may be unstable against one.", "The hull is built from a list of measured and predicted phases of these elements, in the same method. Most of those were relaxed by a learned potential and then loosely by DFT, which in a few left the potential's cell as it was.", "Our list of phases has no other structure of this formula, so none was compared.", "r²SCAN can make the volume of a compound of divalent Eu 5% too small.", "r²SCAN can choose the wrong magnetic order, or give one to a crystal that really has none."], "values": {"formation_energy_eV_per_atom": -0.716, "energy_above_hull_meV_per_atom": 42, "cohesive_energy_eV_per_atom": 4.63, "band_gap_eV": 0.57, "gap_is_direct": false, "least_direct_gap_eV": 0.67, "density_g_per_cm3": 7.47, "volume_Å3_per_atom": 14.04, "magnetic_order": "ferromagnetic", "kind_of_order_is_decided_in_this_method": true, "net_moment_μB_per_formula_unit": 7.0, "dimensions_of_bonding": 3, "is_polar": false, "nearest_neighbours_Å": {"Ge–N": 1.87, "Eu–N": 2.55}, "neighbours": {"Eu": "8 N (4 at 2.55 and 4 at 3.14 Å), 4 Eu at 3.32 Å and 4 Ge at 3.32 Å", "Ge": "4 N at 1.87 Å [GeN₄ tetrahedron, angles 103 to 123°]", "N": "2 Ge at 1.87 Å (125° apart) and 4 Eu (2 at 2.55 and 2 at 3.14 Å)"}, "shortest_distances_of_other_pairs_Å": {"Ge–Ge": 3.32}, "lowest_mixture_of_other_formulas": [{"formula": "Eu2GeN3", "space_group": "C2/c", "share_of_atoms": 0.6, "formation_energy_eV_per_atom": -0.952, "structure_is_by_analogy": true}, {"formula": "Eu2Ge5N8", "space_group": "Cc", "share_of_atoms": 0.375, "formation_energy_eV_per_atom": -0.498, "structure_is_by_analogy": true}, {"formula": "Ge", "share_of_atoms": 0.025}], "energy_above_that_mixture_meV_per_atom": 42}, "structure": {"cell": {"a": 5.612, "c": 7.135}, "sites": [["Eu", "4a", 0, 0, 0], ["Ge", "4b", 0, 0, 0.5], ["N", "8d", 0.3457, 0.25, 0.125]], "relaxed_in": "r²SCAN", "before_relaxation": {"source": "a calculated one from the Open Quantum Materials Database", "space_group": "I-42d", "cell": {"a": 5.575, "c": 6.885}, "sites": [["Eu", "4a", 0, 0, 0], ["Ge", "4b", 0, 0, 0.5], ["N", "8d", 0.3361, 0.25, 0.125]]}}, "notes_on_the_results": {"notes": ["Through its 8 N, Eu shares faces with 4 Eu, edges with 6 Ge, and corners with 12 Eu and 4 Ge. Through its 4 N, Ge shares edges with 6 Eu, and corners with 4 Eu and 4 Ge (Ge–N–Ge 125°).", "The formation energy is relative to distorted bcc Eu (antiferromagnetic in r²SCAN), diamond Ge and N₂ molecules.", "The relaxed crystal is itself among the listed phases, one built by analogy with a form of CaGeN₂.", "The band gap is indirect, from the zone-boundary point k = (0, 0, 1) to Γ. Both edges of the gap belong to the majority spin. The least direct gap within one spin lies at Γ. r²SCAN puts europium's filled 4f states too high, so the real gap may be much wider than r²SCAN's. Here k is in the reciprocal axes of the conventional cell."]}, "run_times": {"relaxation_and_ground_state": ["The learned potential PET-OMat, first guess at the structure, which DFT may not use (8 atoms): 16 s on 4 vCPUs (Intel Xeon).", "r²SCAN single point, 10 runs (spin-polarised): from 10 s (8 atoms, 72 k-points) to 27 s (16 atoms, 64 k-points, light settings) on 4 vCPUs (Intel Xeon), summing to 3.1 min.", "r²SCAN single point, 3 runs (spin-polarised): from 7 s (32 atoms, 32 k-points, light settings) to 38 s (16 atoms, 256 k-points) on 16 vCPUs, summing to 52 s.", "r²SCAN relaxation (8 atoms, 192 k-points, spin-polarised, 4 steps): 26 s on 4 vCPUs (Intel Xeon).", "r²SCAN relaxation (16 atoms, 256 k-points, spin-polarised, 5 steps): 52 s on 16 vCPUs (Intel Xeon).", "r²SCAN single point with band energies (8 atoms, 8×8×8 k-mesh, bands at 107 k-points, spin-polarised): 13 s on 16 vCPUs (Intel Xeon).", "r²SCAN single point with band energies (8 atoms, 8×8×8 k-mesh, bands at 6 k-points, spin-polarised): 30 s on 4 vCPUs (Intel Xeon).", "Together these used 48 vCPU-minutes."]}}